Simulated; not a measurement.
{"formula": "SrSnSe2", "space_group": "Pmc2_1", "property": "orbital make-up of the electronic states", "method": {"name": "r²SCAN+rVV10, with Löwdin's projections of the states", "program": "our DFT code", "known_error": "In our tests on 61 crystals, our DFT code and VASP agreed within 0.05 eV on a centre and 1 point on a share nine times in ten, but another choice of orbitals often changes a share by 10 to 60% of itself, and typically moves a centre by 0.1 eV, or by 0.3 for an early metal's d and 0.7 for a metal's p."}, "notes": ["Our DFT code projects the states on free atoms' orbitals, made orthogonal by Löwdin's method, and our own script averages over energy, so counts and shares are approximate.", "A shell's centre is the mean energy of the middle 80% of its filled states, over all its element's atoms, and its marks are the means around their 10% and 90% points. Its count includes its share of the bonds, so a formally empty shell has one too.", "Energies are from the valence-band top, and states are counted down to −17 eV. A shell may have gaps between its marks, so its centre is a mean and needn't be a level. Weight in a distant band can pull a mark far out, and the centre too.", "The shares of the highest filled and the lowest empty state are means over any states that are degenerate with them. Those within 0.3 eV can differ, since a flatter band nearby can outweigh that state.", "The rest of the states lies in shells that aren't named, such as most elements' outer s, or in no orbital, as between the atoms. Most metals' empty p shells aren't projected on, so their neighbours' counts and shares take in part of that weight.", "The empty d shell of Sr is projected on for the shares, and not for the counts.", "The d shell of Sr is wide enough to take in part of the neighbours' states, so its weight in the filled states can be too high.", "These states are calculated without spin–orbit coupling, which would split Se 4p and Sn 5p."], "caution": "The crystal's structure or ground state is in some doubt; see the notes after the results.", "structure": {"cell": {"a": 4.403, "b": 4.271, "c": 11.829}, "sites": [["Sr", "2a", 0, 0.2095, 0], ["Sn", "2b", 0.5, 0.3501, 0.2345], ["Se", "2a", 0, 0.241, 0.7266], ["Se", "2b", 0.5, 0.2902, 0.4545]], "relaxed_in": "r²SCAN+rVV10", "starting_structure": "a calculated one from the Open Quantum Materials Database"}, "values": {"filled_shells": {"Sn 5s": {"electrons_per_atom": 1.8, "centre_eV": -6.16, "lower_mark_eV": -9.8, "upper_mark_eV": -1.0}, "Sn 5p": {"electrons_per_atom": 2.0, "centre_eV": null, "lower_mark_eV": null, "upper_mark_eV": -1.0}, "Se 4p": {"electrons_per_atom": 4.9, "centre_eV": -2.66, "lower_mark_eV": -4.9, "upper_mark_eV": -1.3}}, "shares_within_0.3_eV_of_the_valence_band_top_percent": {"Se 4p": 45, "Sn 5p": 27, "Sn 5s": 21, "Sr 4d": 3, "the rest": 4}, "shares_within_0.3_eV_of_the_conduction_band_bottom_percent": {"Sn 5p": 69, "Se 4p": 9, "Sr 4d": 3, "Sn 5s": 3, "the rest": 16}, "shares_of_the_highest_filled_state_percent": {"Sn 5p": 39, "Se 4p": 39, "Sn 5s": 18, "Sr 4d": 1, "the rest": 3}, "shares_of_the_lowest_empty_state_percent": {"Sn 5p": 76, "Se 4p": 3, "Sr 4d": 3, "the rest": 18}}, "ground_state": {"method": "r²SCAN+rVV10", "program": "our DFT code", "energy_above_hull_meV_per_atom": 17, "magnetic_order": "none"}, "notes_on_the_results": {"notes": ["Part of Sn 5p lies far down, among the s bands, which pull its lower mark down to −11.6 eV, and can pull its centre too, which comes out at −3.80 eV, so neither is given as a value.", "The remaining notes are on the crystal's structure and ground state.", "At its size, the gap in r²SCAN+rVV10 is typically 20 to 40% too narrow, by our tests, and can be under half the real one."]}, "run_times": {"this_property": ["Our DFT code, r²SCAN+rVV10 single point with density of states, 2 runs (8 atoms, 147 k-points, 845-point k-mesh for the density of states): 27 to 54 s each on 16 vCPUs.", "Of these, the runs added for the analysis of the shells (methods run: r²SCAN+rVV10) used 7.2 vCPU-minutes.", "Of these, the runs added for the analysis of the band edges (methods run: r²SCAN+rVV10) used 14 vCPU-minutes.", "A calculation may also rest on runs that weren't added for it."]}}